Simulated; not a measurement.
{"formula": "GaSn2Bi", "space_group": "I-42d", "property": "band gap", "method": {"name": "HSE06, without phonons or spin–orbit coupling, but for the values that name the coupling", "program": "dft", "known_error": "In our tests HSE06 closed several narrow gaps, of up to 0.3 eV, and an optical one of 0.75 eV. A zero can also be false where the real crystal has a lower symmetry."}, "structure": {"cell": {"a": 6.417, "c": 12.93}, "sites": [["Ga", "4a", 0, 0, 0], ["Sn", "8d", 0.2095, 0.25, 0.125], ["Bi", "4b", 0, 0, 0.5]], "relaxed_in": "r²SCAN+rVV10", "starting_structure": "a calculated one from the Alexandria database"}, "values": {"band_gap_eV": 0.0, "band_gap_with_spin_orbit_eV": 0.0}, "ground_state": {"method": "r²SCAN+rVV10", "program": "dft", "energy_above_hull_meV_per_atom": 52, "band_gap_eV": 0.0, "band_gap_with_spin_orbit_eV": 0.0, "magnetic_order": "none"}, "notes_on_the_results": {"notes": ["The valence and conduction bands overlap, by at least 0.13 eV.", "When HSE06 is made self-consistent with spin–orbit coupling, any gap is still under 0.05 eV.", "The remaining notes are on the crystal's structure and ground state.", "Spin–orbit coupling takes the ground state's density of states at the Fermi level from 0.09 to 0.12 per eV per atom."]}, "run_times": {"this_property": ["HSE06 single point with band energies (8 atoms, 75 k-points, bands at 4 k-points): 2.0 min on 16 vCPUs (AMD EPYC).", "HSE06+SOC single point with band energies (8 atoms, 75 k-points, bands at 1 k-point): 4.8 min on 32 vCPUs (AMD EPYC).", "Together these used 3.1 vCPU-hours."]}}